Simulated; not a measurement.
{"material": "amorphous B₇₀Na₃₀ oxide", "nominal_atomic_percent": {"B": 31.82, "Na": 13.64, "O": 54.55}, "how_its_cells_were_made": "The learned potential PET-MAD-S 1.6 cooled 6 melts of about 100 atoms (starting temperature 2400 to 2700 K) at 66 to 75 K/ps, with its pressure corrected to DFT's, to 45% of their starting temperature, and then to 300 K in a few ps. VASP, in r²SCAN+rVV10 without spin, then relaxed each glass's atoms and volume at 0 K. Springs kept the hot anions from pairing. So fast a quench leaves more disorder than a real glass has, and the composition may really crystallise or unmix.", "caution": "Some of these results are doubtful; see the notes after them.", "cells": 6, "density": {"method": "The volume that VASP's r²SCAN+rVV10 gave after the learned potential's quench.", "known_error": "It was 4% from the measured density (root mean square) in 45 oxide glasses and dense films.", "g_per_cm3": 2.23}, "thermal_conductivity": {"method": "Calculated by the harmonic theory of Allen and Feldman, in r²SCAN+rVV10 without spin, by our plane-wave PAW DFT code. That relaxed each cell's atoms again at its volume, to 0.003 eV/Å, and found its force constants by perturbation theory, at 500 eV and Γ. They were interpolated to 4×4×4 wavevectors, with the long-ranged forces of the Born charges. A mode's diffusivity sums its couplings to the others by the heat flux, and we gave that sum's delta function a Gaussian's standard deviation of 1.7 to 1.9 meV, which is four spacings of the lower half of the modes. The modes have Bose–Einstein statistics, and the structure is frozen at every temperature. Anharmonicity, the long free paths of sound waves, any electrons' heat and a film's interfaces are left out.", "known_error": "It usually reads low, and it failed its check on films. For about 55 bulk oxide glasses at room temperature, it gave a median 0.8 of the measured value, and 0.65 to 1.1 for eight in ten. About a quarter of those were measured as diffusivities, which we multiplied by our own heat capacities. For 19 oxide and nitride films the median was 0.8 too, but that range was 0.5 to 1.6, and it predicted the changes between one laboratory's films no better than assuming none. In–Zn and In–Ga–Zn oxides read 0.45 to 0.75, and no oxide of Hf or Zr could be checked. Other temperatures are nearly unchecked, and the cold values can be much lower still, as Si₃N₄'s was at 100 K.", "numerical_tests": "In tests on three to fourteen oxide cells each, other k-points, a higher cutoff or HSE06 moved the value at 300 K by under 2%. Twice the atoms moved Al₂O₃'s by 2%, and SiO₂'s by −1 ± 8%. VASP's force constants, with our own sum, agreed within 3% in two cells.", "at_300_k_w_per_m_k": 0.648, "its_standard_error_over_the_cells": 0.02, "by_cell_at_300_k_w_per_m_k": {"1": 0.643, "2": 0.59, "3": 0.683, "4": 0.624, "5": 0.645, "6": 0.704}, "thermal_diffusivity_at_300_k_mm2_per_s": 0.313, "by_temperature_w_per_m_k": {"100 K": 0.346, "150 K": 0.451, "200 K": 0.53, "250 K": 0.594, "300 K": 0.648, "400 K": 0.732, "500 K": 0.792, "600 K": 0.835}}, "minimum_thermal_conductivity": {"method": "Cahill and Pohl's formula, for comparison, with the speeds of sound from Voigt's averages of VASP's r²SCAN+rVV10 elastic constants. For those a learned potential proposed how the ions follow a strain.", "known_error": "For about 75 oxides and nitrides, the value at 300 K was a median 1.0 times the measured one, and 0.7 to 1.6 for eight in ten. Such cells' Young's moduli average about a fifth under the measured ones, so the speeds are probably a tenth low.", "longitudinal_and_transverse_speeds_km_per_s": [4.84, 2.65], "at_300_k_w_per_m_k": 1.0, "at_high_temperature_w_per_m_k": 1.1}, "thermodynamics": {"method": "Our harmonic sums over the same r²SCAN+rVV10 modes of our DFT code, at constant volume.", "known_error": "They weren't checked against measurements. They leave out anharmonicity, expansion, the glass transition and the configurational entropy.", "heat_capacity_j_per_g_k": {"100 K": 0.393, "150 K": 0.559, "200 K": 0.699, "250 K": 0.821, "300 K": 0.927, "400 K": 1.1, "500 K": 1.22, "600 K": 1.31}, "vibrational_entropy_at_300_k_j_per_k_and_mole_of_atoms": 15.1, "zero_point_energy_mev_per_atom": 114.0}, "vibrations": {"method": "Our sums over the same harmonic r²SCAN+rVV10 modes and Allen–Feldman diffusivities of our DFT code, with the cells pooled. A participation ratio is 1 where all atoms share a mode's energy equally.", "known_error": "They weren't checked against measurements. In four cells of various glasses, VASP's wavenumbers agreed within about 5 cm⁻¹ (root mean square). So small a cell describes the lowest band poorly, and overstates a localised mode's participation ratio.", "columns": ["per cent of the modes", "their mean diffusivity in mm²/s", "per cent of the conductivity at 300 K", "their mean participation ratio at Γ", "per cent of the infrared intensity at Γ, by the Born charges of every cell"], "by_wavenumber_per_cm": {"0 to 100": [7.9, 0.548, 24.0, 0.31, 0.5], "100 to 200": [15.8, 0.35, 29.8, 0.27, 1.7], "200 to 300": [10.4, 0.293, 15.3, 0.26, 1.8], "300 to 400": [7.1, 0.237, 7.6, 0.29, 0.7], "400 to 500": [6.1, 0.202, 4.8, 0.3, 0.6], "500 to 600": [7.2, 0.275, 6.4, 0.34, 1.9], "600 to 700": [7.8, 0.221, 4.6, 0.28, 2.5], "700 to 800": [7.5, 0.155, 2.5, 0.25, 4.9], "800 to 900": [4.0, 0.234, 1.5, 0.24, 6.1], "900 to 1000": [4.0, 0.249, 1.3, 0.23, 10.6], "1000 to 1100": [4.2, 0.212, 0.8, 0.2, 12.2], "1100 to 1200": [3.6, 0.164, 0.4, 0.14, 12.7], "1200 to 1300": [3.3, 0.197, 0.3, 0.13, 12.2], "1300 to 1400": [4.1, 0.19, 0.3, 0.13, 13.2], "1400 to 1500": [4.5, 0.255, 0.3, 0.14, 13.3], "1500 to 1600": [1.8, 0.178, 0.1, 0.08, 3.8], "1900 to 2000": [0.2, 0.034, 0.0, 0.02, 0.8], "2000 to 2100": [0.2, 0.018, 0.0, 0.02, 0.6]}}, "dielectric_response": {"method": "Perturbation theory in r²SCAN+rVV10 by our DFT code, on a shifted 2×2×2 mesh, with the ions' part from the harmonic modes at Γ. One soft mode can dominate that part in a cell, so these are medians over every cell.", "known_error": "These weren't themselves checked against measurements. In 356 oxide cells both constants were a median 2% above those of a method in VASP, whose static constant erred by about 25% against measured oxides. That one was 1.6 to 1.8 times too high for five of nine films with much La or Zr, and only 0.4 to 0.6 of the four highest measured constants, those of Nb₂O₅, SrTa₂O₆, LaLuO₃ and a bismuth borate.", "electronic_dielectric_constant": 2.26, "static_dielectric_constant": 5.59, "mean_born_charges_e": {"B": 2.12, "Na": 1.09, "O": -1.51}}, "notes_on_the_results": {"caution": ["In these cells, as last relaxed in r²SCAN+rVV10 by our DFT code, boron has only two neighbours within 2 Å at 7 of 190 sites. The learned potential's fast quench often leaves such atoms, which a real glass needn't have. In r²SCAN+rVV10, cells with them typically have a harmonic mode at 1,800 to 2,100 cm⁻¹, which cells without them lack."]}, "run_times": ["r²SCAN+rVV10 relaxation, perturbation theory with a field and Allen–Feldman sums in our DFT code, 6 runs (97 to 101 atoms): 312 to 363 s each on 16 vCPUs (AMD EPYC)."]}